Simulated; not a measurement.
{"formula": "MgNi4O8", "space_group": "R-3m", "property": "surface energy and band edges", "of": {"face": "(1 0 -1 4)", "termination": "half a plane of Ni, with 2 O at 0.12 Å beneath it as cut"}, "method": {"name": "r²SCAN+U (U = 2.4 eV on Ni) on a slab, with HSE06 for the band edges that are marked so", "program": "dft", "known_error": "Magnets with a gap are untested, and on ten faces of other crystals ionisation energies were on average 0.8 eV too low in r²SCAN and 0.4 eV off in HSE06, and up to 1.7 and 1.1 too low. No slab in those tests had a U."}, "notes": ["The slab was started in the crystal's magnetic order, and no other was tried at the face.", "The band edges are the crystal's own, and leave out the face's states in the gap.", "The moments are sizes, for each element's outermost atoms, however deep those lie. Each is within a sphere whose radius is about 0.4 of its atom's shortest bond, so a change in that bond at the face changes the value by that alone.", "The cut leaves half of one plane on each side, and a face that ends in a whole plane can have very different values.", "The cut breaks 21.8 Ni–O (1.87 to 2.06 Å) bonds per nm², for the two new faces together.", "With a U, the d or f electrons at a face may have several states, and no other was sought.", "The slab is bare and stoichiometric. A learned potential (PET-OMat) chose its cut and starting positions, from which r²SCAN+U relaxed it, with its middle held. A reconstruction may have been missed.", "The remaining notes are on the crystal's structure and ground state.", "In our tests on oxides of divalent Mn or Ni, the gap in r²SCAN with a U was mostly too narrow, by up to 1.8 eV.", "r²SCAN+U can choose the wrong magnetic order, or give one to a crystal that really has none."], "values": {"surface_energy_J_per_m2": 1.75, "ionisation_energy_eV": 6.8, "electron_affinity_eV": 5.53, "ionisation_energy_hse06_eV": 7.54, "electron_affinity_hse06_eV": 5.11, "gap_at_face_eV": 0.43, "filled_surface_states_above_valence_top_eV": 0.83, "tensile_surface_stress_averaged_over_directions_N_per_m": -0.3, "outer_atoms_move_out_from_slab_middle_A": {"Ni": 0.01}, "moment_within_spheres_of_topmost_atoms_μB": {"Ni": 0.08}, "their_moment_within_spheres_in_the_crystal_μB": {"Ni": 0.0}}, "structure": {"cell": {"a": 5.657, "c": 14.46}, "sites": [["Mg", "3a", 0, 0, 0], ["Ni", "3b", 0, 0, 0.5], ["Ni", "9e", 0.5, 0, 0], ["O", "6c", 0, 0, 0.2679], ["O", "18h", 0.1535, 0.8465, 0.5972]], "relaxed_in": "r²SCAN+U (U = 2.4 eV on Ni)", "starting_structure": "a calculated one from the Materials Project", "slab": {"atoms": 156, "thickness_A": 17.5, "surface_cell": {"a": 5.66, "b": 16.24, "gamma": 90.0}}}, "ground_state": {"method": "r²SCAN+U", "program": "dft", "energy_above_hull_meV_per_atom": 57, "magnetic_order": "antiferromagnetic"}, "notes_on_the_results": {"notes": ["Relaxing forms new O–O bonds of 1.41 Å."]}, "run_times": {"this_property": ["The learned potential PET-OMat, first guess at the structure, which DFT may not use (26 atoms): 8 s on 4 vCPUs (AMD EPYC).", "The learned potential PET-OMat, screening and relaxations of candidate slabs, 7 runs: from 9 s (at most 96 atoms) to 7.4 min (at most 200 atoms, 8 faces) on 16 vCPUs, summing to 17 min.", "r²SCAN+U single point, 17 runs (spin-polarised): from 20 s (26 atoms, 120 k-points) to 39 min (130 atoms, 50 k-points, cell with vacuum) on 16 vCPUs, summing to 2.5 h.", "r²SCAN+U single point, 2 runs (26 atoms, 48 k-points, spin-polarised): 81 to 92 s each on 4 vCPUs (Intel Xeon).", "r²SCAN+U relaxation in a fixed cell, 7 runs (spin-polarised, cell with vacuum): from 3.1 min (130 atoms, 3 k-points, 7 steps) to 22 min (208 atoms, 14 k-points, 6 steps) on 16 vCPUs, summing to 79 min.", "r²SCAN+U single point with band energies, 3 runs (spin-polarised, cell with vacuum): from 9.9 min (130 atoms, 15 k-points, bands at 18 k-points) to 34 min (208 atoms, 30 k-points, bands at 13 k-points) on 16 vCPUs (Intel Xeon), summing to 66 min.", "r²SCAN+U single point with band energies (26 atoms, 32 k-points, bands at 1 k-point, spin-polarised): 45 s on 4 vCPUs (Intel Xeon).", "HSE06 single point (26 atoms, 32 k-points, spin-polarised): 54 s on 16 vCPUs (AMD EPYC).", "HSE06 single point, 2 runs (spin-polarised, cell with vacuum): 11 min (78 atoms, 6 k-points) and 26 min (104 atoms, 3 k-points) on 16 vCPUs (Intel Xeon).", "Together these used 93 vCPU-hours.", "These runs were for 4 cuts of its faces together."]}}